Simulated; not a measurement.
{"formula": "Ca3Rh2Ga4", "space_group": "C2/m", "property": "orbital make-up of the electronic states", "method": {"name": "r²SCAN, with Löwdin's projections of the states", "program": "our DFT code", "known_error": "In our tests on 61 crystals, our DFT code and VASP agreed within 0.05 eV on a centre and 1 point on a share nine times in ten, but another choice of orbitals often changes a share by 10 to 60% of itself, and typically moves a centre by 0.1 eV, or by 0.3 for an early metal's d and 0.7 for a metal's p."}, "notes": ["Our DFT code projects the states on free atoms' orbitals, made orthogonal by Löwdin's method, and our own script averages over energy, so counts and shares are approximate.", "A shell's centre is the mean energy of the middle 80% of its filled states, over all its element's atoms, and its marks are the means around their 10% and 90% points. Its count includes its share of the bonds, so a formally empty shell has one too.", "Energies are from the Fermi level, and states are counted down to −12 eV, or −17 for Ga 4s and Ga 4p. A shell may have gaps between its marks, so its centre is a mean and needn't be a level. Weight in a distant band can pull a mark far out, and the centre too.", "Densities of states are of both spins, and are converged to about 5%, except beside narrow peaks and in dips. Those at the Fermi level are averaged over about 0.1 eV, so beside a steep edge they take in its tail.", "The rest of the states lies in shells that aren't named, such as most elements' outer s, or in no orbital, as between the atoms. Most metals' empty p shells aren't projected on, so their neighbours' counts and shares take in part of that weight.", "The empty d shell of Ca is projected on for the shares, and not for the counts.", "The d shell of Ca is wide enough to take in part of the neighbours' states, so its weight at the Fermi level can be too high."], "values": {"filled_shells": {"Rh 4d": {"electrons_per_atom": 8.5, "centre_eV": -2.3, "lower_mark_eV": -3.9, "upper_mark_eV": -1.2}, "Ga 4s": {"electrons_per_atom": 1.3, "centre_eV": -6.48, "lower_mark_eV": -8.9, "upper_mark_eV": -2.1}, "Ga 4p": {"electrons_per_atom": 2.5, "centre_eV": -2.6, "lower_mark_eV": -6.5, "upper_mark_eV": -0.4}}, "states_at_the_fermi_level_per_eV_per_atom": 0.39, "mean_states_per_eV_per_atom_in_ranges_from_the_fermi_level": {"−1.5 to 0 eV": 0.51, "−0.3 to 0 eV": 0.48, "0 to 0.3 eV": 0.46, "0 to 1.5 eV": 0.49}, "shares_at_the_fermi_level_percent": {"Ga 4p": 41, "Ca 3d": 26, "Rh 4d": 20, "Ga 4s": 4, "the rest": 9}, "states_at_the_fermi_level_per_eV_per_atom_of_its_element": {"Ca 3d": 0.31, "Rh 4d": 0.35, "Ga 4s": 0.031, "Ga 4p": 0.36}}, "structure": {"cell": {"a": 10.679, "b": 4.315, "c": 8.544, "beta": 106.55}, "sites": [["Ca", "2a", 0, 0, 0], ["Ca", "4i", 0.3844, 0, 0.6223], ["Rh", "4i", 0.3051, 0, 0.2289], ["Ga", "4i", 0.0994, 0, 0.642], ["Ga", "4i", 0.283, 0, 0.9291]], "relaxed_in": "r²SCAN", "starting_structure": "a calculated one from the Alexandria database"}, "ground_state": {"method": "r²SCAN", "program": "our DFT code", "energy_above_hull_meV_per_atom": 61, "magnetic_order": "none"}, "notes_on_the_results": {"notes": ["Within 1.5 eV of the Fermi level the density of states, per eV and atom and averaged over about 0.1 eV, is highest (0.64) at −0.45 eV. Within 1.5 eV of the Fermi level it is lowest (0.36) at −1.35 eV."]}, "run_times": {"this_property": ["Our DFT code, r²SCAN single point with density of states, 2 runs (9 atoms, 405 k-points, 2,312-point k-mesh for the density of states): 55 to 64 s each on 16 vCPUs (Intel Xeon).", "Of these, the runs added for the analysis of the shells (methods run: r²SCAN) used 15 vCPU-minutes.", "Of these, the runs added for the analysis of the Fermi level (methods run: r²SCAN) used 17 vCPU-minutes.", "A calculation may also rest on runs that weren't added for it."]}}